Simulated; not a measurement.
{"formula": "Ca4P", "space_group": "Pm-3m", "property": "plasma frequency and Fermi velocity", "method": {"name": "r²SCAN+rVV10", "program": "The DFT code and BoltzTraP2 26.3.1", "known_error": "In our tests on 28 metals, its plasma frequencies missed the measured ones by 13% in the median and were mostly too high, most of all in the magnets Fe and FeSn, at 1.7 and 2.6 times the measured."}, "notes": ["BoltzTraP2 interpolated the bands from 140 irreducible k-points. The sums over the Fermi surface are at 300 K, without spin–orbit coupling. The plasma frequency is Drude's, unscreened. All electrons are taken to have one mean free path λ, which isn't calculated. Correlations that make electrons heavier are left out.", "These are the figures of the magnetic order that is given, and can change much with that order."], "caution": "The crystal's structure or ground state is in some doubt; see the notes after the results.", "structure": {"cell": {"a": 5.658}, "sites": [["Ca", "1a", 0, 0, 0], ["Ca", "3c", 0, 0.5, 0.5], ["P", "1b", 0.5, 0.5, 0.5]], "relaxed_in": "r²SCAN+rVV10", "starting_structure": "a calculated one from the Alexandria database"}, "values": {"plasma_frequency_eV": 1.5, "rms_fermi_velocity_1e5_m_per_s": 2.25, "resistivity_times_mean_free_path_1e-16_ohm_m2": 59.6, "spin_polarisation_of_current_percent": -54}, "ground_state": {"method": "r²SCAN+rVV10", "program": "dft", "energy_above_hull_meV_per_atom": 123, "magnetic_order": "ferromagnetic", "kind_of_order_is_decided_in_this_method": false}, "notes_on_the_results": {"notes": ["The mean plasma frequency is 0.72 eV for the majority spin and 1.32 eV for the minority spin, which add in squares. In these sums the two spins have 0.07 and 0.54 states per eV and atom, with root-mean-square velocities of 3.17 and 2.10 × 10⁵ m/s. With one relaxation time, the current's spin polarisation is 54%, in favour of the minority spin.", "The remaining notes are on the crystal's structure and ground state.", "The magnetic order is undecided, since a rougher run with opposed spins, which are slight within the atomic spheres, ended near or below parallel spins and wasn't followed up. DFT often gives a metal weak moments that the real one lacks, so this one's may not be real."]}, "run_times": {"this_property": ["r²SCAN+rVV10 single point with band energies (5 atoms, 500 k-points, bands at 28 k-points, spin-polarised): 15 s on 4 vCPUs (AMD EPYC).", "r²SCAN+rVV10 single point with band energies, 4 runs (5 atoms, 500 k-points, spin-polarised): from 9 s (bands at 55 k-points) to 19 s (bands at 320 k-points) on 16 vCPUs (AMD EPYC), summing to 58 s.", "BoltzTraP2, band interpolation and Boltzmann transport, 3 runs (5 atoms, 6 bands): from 3 s (28 irreducible k-points) to 3 s (140 irreducible k-points) on 4 vCPUs (Intel Xeon), summing to 9 s.", "Together these used 17 vCPU-minutes."]}}